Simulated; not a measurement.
{"formula": "In2O3", "crystal": "In2O3", "space_group": "Ia-3", "property": "how much a point defect lowers the lattice thermal conductivity", "of": {"defect": "Cl on O's site", "site": "48e (0.0954, 0.1402, 0.6321)", "charge": 1, "unpaired_electrons": 0, "guest's_distance_from_that_site_in_r²SCAN_Å": 0.32, "masses_amu": {"Cl": 35.4, "O": 16.0}, "1e20_per_cm3_as_percent_of_the_atoms": 0.13}, "series": ["Defects on O's site in In2O3, at a charge of +1, as scatterers of heat", "Cl on O's site in In2O3, at each charge, as a scatterer of heat", "Cl on O's site in different crystals, at a charge of +1, as a scatterer of heat"], "method": {"programs": "VASP 6.6.1 for the forces, phono3py 4.13 for three-phonon scattering and the Boltzmann equation, FourPhonon 1.3 for four-phonon scattering, and our own scripts for the sum over the three lowest branches, isotope scattering (by Tamura's formula), relaxations, force constants and T-matrix", "steps": ["The defect's spin and starting structure were taken from a separate search of ours in VASP, among several structures. By that search's energies in r²SCAN, set against HSE06's band edges, this is its stable charge for Fermi levels from 0 to 2.58 eV above the valence-band top, in a gap of 2.61 eV.", "It was relaxed in r²SCAN in supercells of 80 and 160 sites, and from r²SCAN's structure in HSE06 and in PBEsol in 80, each at that method's own lattice constants, in a uniform background charge. Its distances and stretching constants are given for the large supercell in r²SCAN, and for the small one in the other two.", "In each of those, force constants were calculated for the guest and its first neighbours, and for any far-moved or spin-bearing atoms and their neighbours, by moves of ±0.02 Å, with symmetry used for equivalent atoms. In r²SCAN's small supercell that was done for the nearest 17 atoms, out to about the second neighbours, and every method takes the outer ones' part from there. HSE06 and PBEsol take the change from the small supercell to the large one from r²SCAN. Further out, to about 9 Å, the change in the force constants comes from the defect's strain and the pure crystal's third-order constants.", "Each phonon's rate of scattering is the T-matrix's, which holds to all orders for one defect in an endless crystal (after Mingo and others, 2010). It's averaged over the defect's orientations, multiplied by the concentration, and added to the phonon's other rates. A rate that is given for a frequency is a weighted mean over the phonons within about 12% of it, each scaled to it as the fourth power (or within about 20% and as the square, for the pure crystal's). So near a sharp resonance it can be far from the rate at that very frequency. Mass and bonds interfere, so their separate parts don't add up to the whole. A resonance here is a frequency at which one scattering channel's phase shift rises through an odd multiple of π/2, where that channel scatters as strongly as it can. It may be sharp or very broad, and is counted only if the shift goes on by at least 0.1π before it falls back. The shifts are found with the crystal's spectrum smoothed over about 0.2% of its highest frequency, so a resonance that needs a sharper feature of that spectrum, such as a flat band's edge, isn't counted. In 200 tests on coarser grids of frequencies and wavevectors, 96% gave the same result within 3%. In the others the lowest resonance moved by up to 60%, or was found on only one grid.", "The pure crystal was relaxed in each method, at 0 K and with no thermal expansion. HSE06's was relaxed in r²SCAN with the hybrid's change in the forces and stress added, as found in a supercell of 80 atoms.", "Its harmonic force constants come from moving each atom by ±0.02 Å, in r²SCAN in a supercell of 160 atoms. HSE06's and PBEsol's are those, plus the method's own difference from r²SCAN in 80 atoms. Each supercell has one k-point, away from Γ, and a cutoff of 420 eV. The dipoles' long-range part has VASP's Born charges in PBEsol, and the electronic permittivity in r²SCAN from our DFT code. It's multiplied by 1.06 in HSE06 and 0.88 in PBEsol, as fitted to their distant force constants.", "Its third- and fourth-order constants were fitted to the forces in small, randomly shaken supercells, in r²SCAN and in PBEsol. HSE06 has no fit of its own. It takes r²SCAN's, with the third order multiplied by 1.03, the ratio of the two methods' cubic forces in one shaken supercell.", "The conductivity is the lattice's alone, with three-phonon, four-phonon and natural isotope scattering, and is a mean over directions unless one is named. Relaxation times were summed over a mesh of 343 wavevectors, except in the three lowest branches, which our own script summed over 6,000 distinct ones that crowd towards Γ. There the three- and four-phonon rates are interpolated, with the three-phonon ones near Γ calculated on meshes two and four times as fine. For longer waves than were calculated, both are taken to fall as the square of the frequency. What the full solution of the Boltzmann equation adds to the relaxation times' result was taken from a mesh of 125 wavevectors, and the tunnelling between branches was added."], "known_error": "This method missed our pass mark against measurements at 300 K. For 11 impurities that give few free carriers, r²SCAN's added thermal resistivity is typically off by a factor of 1.6, either way, where the mark was 1.5. The worst three are off by 2.5 to 3, and the conductivity itself typically by 22%. Of 21 pairs of their samples that differ clearly, 15 are in the right order. A twelfth impurity gave no result. No oxide is in that check. It's much worse for dopants that give free carriers. For five in Si, 3C-SiC and GaN, the measured added resistivity is typically four times r²SCAN's, and can be far more, probably because the carriers' own scattering is left out. So these values aren't those of a crystal with that many free carriers. The change in the force constants is cut off beyond the nearest atoms, in every method alike. Against r²SCAN's own forces for a frozen sound wave, on ten dopants, that put the bonds' part of the scattering off by about 10% in the middle of the acoustic band, and by a typical factor of 1.5 (2.7 at worst) at the lowest frequencies tested, either way. Against published calculations of 12 defects, r²SCAN's added resistivity is within 40% for nine. For three shallow dopants it's about two to four times smaller than theirs, which we haven't explained."}, "results": {"r²SCAN": {"mean_conductivity_at_300_K_without_free_carriers_W_per_m_K": {"pure": 12.9, "1e17 per cm³": 12.9, "1e18 per cm³": 12.9, "1e19 per cm³": 12.7, "1e20 per cm³": 11.5, "1e21 per cm³": 7.73}, "defects_per_cm3_that_lower_it_by": {"a tenth": 9e+19, "half": "over 1e21"}, "with_1e20_defects_per_cm3": {"fall_at_300_K_percent": 11, "added_thermal_resistivity_at_300_K_m_K_per_kW": 9.5, "conductivity_at_300_K_with_part_of_the_scattering_W_per_m_K": {"the change of mass alone": 12.8, "the change of the bonds alone": 11.7}, "other_conductivities_W_per_m_K": {"at 200 K": {"pure": 22.4, "with_defects": 18.5}, "at 400 K": {"pure": 9.29, "with_defects": 8.57}, "at 600 K": {"pure": 6.12, "with_defects": 5.82}, "with boundaries that limit free paths to 20 nm, at 300 K": {"pure": 3.85, "with_defects": 3.52}, "with boundaries that limit free paths to 100 nm, at 300 K": {"pure": 6.41, "with_defects": 5.65}, "with boundaries that limit free paths to 1000 nm, at 300 K": {"pure": 10.1, "with_defects": 8.9}}, "below_which_half_of_the_heat_is_carried_by_relaxation_times_at_300_K": {"frequency_THz": {"pure": 1.6}, "free_path_nm": {"pure": 140}}, "mean_scattering_rates_of_phonons_at_300_K_per_ns": {"0.5 THz": {"by_the_defects": 0.019, "by_their_mass_alone": 0.00045, "by_their_bonds_alone": 0.018, "in_the_pure_crystal": 4.0}, "1 THz": {"by_the_defects": 0.32, "by_their_mass_alone": 0.0069, "by_their_bonds_alone": 0.3, "in_the_pure_crystal": 14}, "1.5 THz": {"by_the_defects": 2.3, "by_their_mass_alone": 0.035, "by_their_bonds_alone": 1.9, "in_the_pure_crystal": 30}, "2 THz": {"by_the_defects": 16, "by_their_mass_alone": 0.11, "by_their_bonds_alone": 11, "in_the_pure_crystal": 52}, "3 THz": {"by_the_defects": 49, "by_their_mass_alone": 0.42, "by_their_bonds_alone": 47, "in_the_pure_crystal": 110}, "4 THz": {"by_the_defects": 45, "by_their_mass_alone": 0.56, "by_their_bonds_alone": 42, "in_the_pure_crystal": 190}}}, "lowest_resonance": "none up to 4.8 THz, below which over 90% of the pure crystal's heat is carried", "the_guest's_neighbours": [{"to": "1 In", "distance_Å": 2.41, "stretching_constant_eV_per_Å2": 7.7}, {"to": "1 In", "distance_Å": 2.5, "stretching_constant_eV_per_Å2": 5.0}, {"to": "1 In", "distance_Å": 2.53, "stretching_constant_eV_per_Å2": 4.4}, {"to": "1 In", "distance_Å": 2.65, "stretching_constant_eV_per_Å2": 2.7}], "O's_neighbours_in_the_pure_crystal": [{"to": "1 In", "distance_Å": 2.14, "stretching_constant_eV_per_Å2": 6.1}, {"to": "1 In", "distance_Å": 2.19, "stretching_constant_eV_per_Å2": 4.3}, {"to": "1 In", "distance_Å": 2.21, "stretching_constant_eV_per_Å2": 3.6}, {"to": "1 In", "distance_Å": 2.23, "stretching_constant_eV_per_Å2": 3.3}], "principal_stiffnesses_against_moving_that_atom_alone_eV_per_Å2": {"Cl": [5.9, 6.7, 17.6], "O in the pure crystal": [8.9, 9.8, 16.5]}}, "HSE06": {"mean_conductivity_at_300_K_without_free_carriers_W_per_m_K": {"pure": 12.3, "1e17 per cm³": 12.3, "1e18 per cm³": 12.3, "1e19 per cm³": 12.1, "1e20 per cm³": 11.1, "1e21 per cm³": 7.63}, "defects_per_cm3_that_lower_it_by": {"a tenth": 1e+20, "half": "over 1e21"}, "with_1e20_defects_per_cm3": {"fall_at_300_K_percent": 9.7, "added_thermal_resistivity_at_300_K_m_K_per_kW": 8.8, "conductivity_at_300_K_with_part_of_the_scattering_W_per_m_K": {"the change of mass alone": 12.3, "the change of the bonds alone": 11.3}, "other_conductivities_W_per_m_K": {"at 200 K": {"pure": 21.1, "with_defects": 17.8}, "at 400 K": {"pure": 8.93, "with_defects": 8.3}, "at 600 K": {"pure": 5.99, "with_defects": 5.73}, "with boundaries that limit free paths to 20 nm, at 300 K": {"pure": 3.85, "with_defects": 3.54}, "with boundaries that limit free paths to 100 nm, at 300 K": {"pure": 6.29, "with_defects": 5.61}, "with boundaries that limit free paths to 1000 nm, at 300 K": {"pure": 9.77, "with_defects": 8.69}}, "below_which_half_of_the_heat_is_carried_by_relaxation_times_at_300_K": {"frequency_THz": {"pure": 1.6}, "free_path_nm": {"pure": 130}}, "mean_scattering_rates_of_phonons_at_300_K_per_ns": {"0.5 THz": {"by_the_defects": 0.018, "by_their_mass_alone": 0.00042, "by_their_bonds_alone": 0.018, "in_the_pure_crystal": 4.2}, "1 THz": {"by_the_defects": 0.31, "by_their_mass_alone": 0.0064, "by_their_bonds_alone": 0.29, "in_the_pure_crystal": 14}, "1.5 THz": {"by_the_defects": 2.0, "by_their_mass_alone": 0.032, "by_their_bonds_alone": 1.7, "in_the_pure_crystal": 32}, "2 THz": {"by_the_defects": 12, "by_their_mass_alone": 0.1, "by_their_bonds_alone": 8.3, "in_the_pure_crystal": 55}, "3 THz": {"by_the_defects": 50, "by_their_mass_alone": 0.41, "by_their_bonds_alone": 48, "in_the_pure_crystal": 120}, "4 THz": {"by_the_defects": 47, "by_their_mass_alone": 0.52, "by_their_bonds_alone": 44, "in_the_pure_crystal": 210}}}, "lowest_resonance": "none up to 4.8 THz, below which over 90% of the pure crystal's heat is carried", "the_guest's_neighbours": [{"to": "1 In", "distance_Å": 2.4, "stretching_constant_eV_per_Å2": 7.8}, {"to": "1 In", "distance_Å": 2.48, "stretching_constant_eV_per_Å2": 5.3}, {"to": "1 In", "distance_Å": 2.51, "stretching_constant_eV_per_Å2": 4.6}, {"to": "1 In", "distance_Å": 2.64, "stretching_constant_eV_per_Å2": 2.7}], "O's_neighbours_in_the_pure_crystal": [{"to": "1 In", "distance_Å": 2.13, "stretching_constant_eV_per_Å2": 5.9}, {"to": "1 In", "distance_Å": 2.18, "stretching_constant_eV_per_Å2": 4.2}, {"to": "1 In", "distance_Å": 2.21, "stretching_constant_eV_per_Å2": 3.4}, {"to": "1 In", "distance_Å": 2.22, "stretching_constant_eV_per_Å2": 3.3}], "principal_stiffnesses_against_moving_that_atom_alone_eV_per_Å2": {"Cl": [5.8, 6.9, 17.7], "O in the pure crystal": [9.1, 10.1, 16.7]}}, "PBEsol": {"mean_conductivity_at_300_K_without_free_carriers_W_per_m_K": {"pure": 12.2, "1e17 per cm³": 12.2, "1e18 per cm³": 12.2, "1e19 per cm³": 12.0, "1e20 per cm³": 10.9, "1e21 per cm³": 7.36}, "defects_per_cm3_that_lower_it_by": {"a tenth": 9.1e+19, "half": "over 1e21"}, "with_1e20_defects_per_cm3": {"fall_at_300_K_percent": 11, "added_thermal_resistivity_at_300_K_m_K_per_kW": 9.8, "conductivity_at_300_K_with_part_of_the_scattering_W_per_m_K": {"the change of mass alone": 12.2, "the change of the bonds alone": 11.1}, "other_conductivities_W_per_m_K": {"at 200 K": {"pure": 21.1, "with_defects": 17.5}, "at 400 K": {"pure": 8.81, "with_defects": 8.13}, "at 600 K": {"pure": 5.85, "with_defects": 5.57}, "with boundaries that limit free paths to 20 nm, at 300 K": {"pure": 3.67, "with_defects": 3.36}, "with boundaries that limit free paths to 100 nm, at 300 K": {"pure": 6.1, "with_defects": 5.39}, "with boundaries that limit free paths to 1000 nm, at 300 K": {"pure": 9.62, "with_defects": 8.45}}, "below_which_half_of_the_heat_is_carried_by_relaxation_times_at_300_K": {"frequency_THz": {"pure": 1.5}, "free_path_nm": {"pure": 130}}, "mean_scattering_rates_of_phonons_at_300_K_per_ns": {"0.5 THz": {"by_the_defects": 0.021, "by_their_mass_alone": 0.00048, "by_their_bonds_alone": 0.02, "in_the_pure_crystal": 4.2}, "1 THz": {"by_the_defects": 0.36, "by_their_mass_alone": 0.0075, "by_their_bonds_alone": 0.34, "in_the_pure_crystal": 14}, "1.5 THz": {"by_the_defects": 2.6, "by_their_mass_alone": 0.038, "by_their_bonds_alone": 2.2, "in_the_pure_crystal": 31}, "2 THz": {"by_the_defects": 21, "by_their_mass_alone": 0.13, "by_their_bonds_alone": 13, "in_the_pure_crystal": 56}, "3 THz": {"by_the_defects": 47, "by_their_mass_alone": 0.43, "by_their_bonds_alone": 46, "in_the_pure_crystal": 120}, "4 THz": {"by_the_defects": 45, "by_their_mass_alone": 0.58, "by_their_bonds_alone": 41, "in_the_pure_crystal": 190}}}, "lowest_resonance": "none up to 4.6 THz, below which over 90% of the pure crystal's heat is carried", "the_guest's_neighbours": [{"to": "1 In", "distance_Å": 2.4, "stretching_constant_eV_per_Å2": 7.5}, {"to": "1 In", "distance_Å": 2.49, "stretching_constant_eV_per_Å2": 5.1}, {"to": "1 In", "distance_Å": 2.52, "stretching_constant_eV_per_Å2": 4.4}, {"to": "1 In", "distance_Å": 2.64, "stretching_constant_eV_per_Å2": 2.6}], "O's_neighbours_in_the_pure_crystal": [{"to": "1 In", "distance_Å": 2.14, "stretching_constant_eV_per_Å2": 5.8}, {"to": "1 In", "distance_Å": 2.19, "stretching_constant_eV_per_Å2": 4.2}, {"to": "1 In", "distance_Å": 2.21, "stretching_constant_eV_per_Å2": 3.5}, {"to": "1 In", "distance_Å": 2.23, "stretching_constant_eV_per_Å2": 3.3}], "principal_stiffnesses_against_moving_that_atom_alone_eV_per_Å2": {"Cl": [5.3, 6.4, 16.6], "O in the pure crystal": [8.4, 9.3, 15.6]}}}, "agreement": "At 300 K, 1e20 of these defects per cm³ lower the mean conductivity by 11% in r²SCAN, 9.7% in HSE06 and 11% in PBEsol. So the methods agree closely on the added resistivity, whose largest value is 1.12 times the smallest. Beside that of the O that it replaces, the guest's mean stiffness is 14% lower in r²SCAN, 15% lower in HSE06 and 15% lower in PBEsol. In every method the change of the bonds alone scatters more than that of mass. None of them has a resonance in the range that was searched.", "structure": {"host": {"cell_in_Å": {"r²SCAN": {"a": 10.176}, "HSE06": {"a": 10.151}, "PBEsol": {"a": 10.17}}, "sites_in_r²SCAN": [["In", "8a", 0.0, 0.0, 0.0], ["In", "24d", 0.2838, 0.0, 0.25], ["O", "48e", 0.0954, 0.1402, 0.6321]], "starting_structure": "a measured one from the Crystallography Open Database"}, "the_guest's_place_in_r²SCAN_as_fractions_of_the_cell": [0.079, 0.165, 0.62], "nearby_atoms_in_r²SCAN_in_Å_from_the_guest_with_x_along_a_and_y_in_the_plane_of_a_and_b": [["Cl", 0.0, 0.0, 0.0], ["In", -0.94, 1.03, 1.96], ["In", -0.81, -1.88, -1.44], ["In", 1.98, 0.62, -1.45], ["In", 1.47, -1.73, 1.36], ["O", -1.82, 2.04, 0.23], ["O", 0.6, -0.72, -2.68], ["O", 0.62, -0.31, 2.86], ["O", 2.89, -0.69, 0.15], ["O", 0.63, -2.97, -0.26], ["O", 0.65, 2.07, -2.23], ["O", -2.21, -0.38, -2.22], ["O", -2.17, -0.68, 2.47], ["O", -2.13, -2.64, 0.16], ["O", 2.89, 2.09, -0.26], ["O", 0.53, 2.5, 2.5], ["In", -0.8, 0.85, -3.44]]}, "notes": {"on all the methods": ["These values are for this defect alone, spread at random, with no clusters or precipitates. The higher concentrations may be far more than the crystal can dissolve.", "A charged defect comes with free carriers or with other defects that balance its charge, and their own scattering is left out, as is any heat that carriers conduct. For a shallow dopant, the free carriers can scatter more than the dopant does.", "The charge's pull on the ions is included only within the supercell. In 16 tests in r²SCAN, carrying it on to 11 Å by Coulomb's law typically raised the added resistivity by about 10% (from −4 to +21%), so it's probably a little low here, unless other charges screen that pull. The rates at the lowest frequencies typically rose by half, and at most nearly threefold, while some others fell. In 56 more tests it moved the lowest resonance by over 10% in about a tenth, and at most by a factor of two.", "Spin–orbit coupling is left out.", "In r²SCAN, the added resistivity at 1e20 per cm³ changes by 3% without the finest mesh of wavevectors, by relaxation times, and by 2.3% if the second neighbours' own force constants come from the strain alone.", "The pure crystal's own force constants and scattering rates were calculated once beforehand, in 3,267 core-hours, which the runs below leave out.", "VASP prints its BRMIX warning once in a charged cell's first, rough run, since that starts from neutral atoms' density. That one is harmless."]}, "run_times": ["r²SCAN relaxation in VASP (80 atoms): 628 s on 16 vCPUs (Intel Xeon).", "r²SCAN force constants in VASP, 6 runs (80 atoms): 1,061 to 4,799 s each on 16 vCPUs (AMD EPYC, Intel Xeon).", "the change in the force constants, and the supercell's stability, 4 runs: 2 to 3 s each on 4 vCPUs (AMD EPYC, Intel Xeon).", "r²SCAN relaxation in VASP (160 atoms): 1,585 s on 32 vCPUs (AMD EPYC).", "r²SCAN force constants in VASP, 10 runs (160 atoms): 2,132 to 5,207 s each on 32 vCPUs (AMD EPYC, Intel Xeon).", "the T-matrix, and the Boltzmann equation in phono3py, 3 runs: 291 to 336 s each on 16 vCPUs (AMD EPYC, Intel Xeon).", "the scattering's phase shifts, for any resonances, 3 runs: 81 to 97 s each on 16 vCPUs (AMD EPYC, Intel Xeon).", "HSE06 relaxation in VASP (80 atoms): 596 s on 32 vCPUs (AMD EPYC).", "HSE06 force constants in VASP, 10 runs (80 atoms): 1,218 to 2,412 s each on 32 vCPUs (AMD EPYC, Intel Xeon).", "PBEsol relaxation in VASP (80 atoms): 225 s on 16 vCPUs (Intel Xeon).", "PBEsol force constants in VASP, 2 runs (80 atoms): 1,241 to 2,219 s each on 16 vCPUs (AMD EPYC, Intel Xeon)."]}